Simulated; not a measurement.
{"formula": "NaNdS2", "space_group": "R-3m", "property": "dielectric response", "method": {"name": "r²SCAN perturbation theory, at 0 K", "program": "our DFT code", "known_error": "In our tests against measurements, in r²SCAN, electronic permittivities of main-group and closed-shell compounds were typically 4% too high (65 crystals), and static ones under 20 were 4% off (85, mostly measured at room temperature), but no tested crystal had 4f in the core without being an oxide."}, "notes": ["The indices and the reflectance, at normal incidence, hold well below the gap and above the vibrations, and the polarisability is by Clausius and Mossotti's relation. A single permittivity is a mean over directions, and the single index and the reflectance follow from the mean electronic permittivity. The principal indices are listed lowest first, and the birefringence is their spread.", "Tensors have x along a and y in the plane of a and b, and a Born tensor is that of the atom at its site's listed position, with a row for each direction of the field.", "The listed frequencies are harmonic, at Γ and transverse, with each degenerate set given once. Stability away from Γ wasn't calculated.", "The remaining notes are on the crystal's structure and ground state.", "Nd is calculated as trivalent, with its 4f electrons held in the core, so their moment and levels are left out. Its PAW file is pslibrary's, regenerated with an added f projector that was set by agreement with VASP.", "The gap in r²SCAN is usually too narrow, but the 4f levels that are left out, above all Pr's and Tb's, can really lie inside a wide gap, and make the real one narrower still."], "caution": "The crystal's structure or ground state is in some doubt; see the notes after the results.", "structure": {"cell": {"a": 4.123, "c": 19.941}, "sites": [["Na", "3a", 0, 0, 0], ["Nd", "3b", 0, 0, 0.5], ["S", "6c", 0, 0, 0.2452]], "relaxed_in": "r²SCAN", "starting_structure": "a calculated one from the Materials Project"}, "values": {"static_permittivity": 14.1, "electronic_permittivity": 4.93, "ionic_permittivity": 9.22, "refractive_index": 2.22, "principal_refractive_indices": [2.026, 2.311, 2.311], "birefringence": 0.284, "reflectance_below_the_gap": 0.144, "electronic_polarisability_Å3_per_formula_unit": 13.2, "static_permittivity_tensor": [[16.5, 0, 0], [0, 16.5, 0], [0, 0, 9.46]], "electronic_permittivity_tensor": [[5.34, 0, 0], [0, 5.34, 0], [0, 0, 4.11]], "born_charges_e": [{"site": "Na", "mean": 1.25, "tensor": [[1.09, 0, 0], [0, 1.09, 0], [0, 0, 1.59]]}, {"site": "Nd", "mean": 3.7, "tensor": [[4.45, 0, 0], [0, 4.45, 0], [0, 0, 2.2]]}, {"site": "S", "mean": -2.48, "tensor": [[-2.77, 0, 0], [0, -2.77, 0], [0, 0, -1.89]]}], "infrared_active_frequencies_cm-1": [114, 170, 174, 230], "permittivity_that_each_adds": [0.15, 1.37, 7.28, 0.41], "other_optical_frequencies_cm-1": [211, 264], "highest_polar_longitudinal_frequency_cm-1": 305}, "ground_state": {"method": "r²SCAN", "program": "our DFT code", "energy_above_hull_meV_per_atom": 0, "magnetic_order_without_4f_moments": "none"}, "notes_on_the_results": {"notes": ["Of the 9.22 that the ions add to the mean permittivity, 7.28 comes from the vibration at 174 cm⁻¹ (kinetic energy 70% S, 17% Nd and 13% Na) and 1.37 from that at 170 cm⁻¹ (81% Na and 18% S). The lowest vibration that adds 0.1 or more is at 114 cm⁻¹ (77% Na and 21% Nd), and adds 0.15. The polar vibrations' mean frequency, weighted by what each adds and taken over inverse squares, is 173 cm⁻¹.", "The lowest optical vibration's kinetic energy is 77% Na and 21% Nd, and the highest one's 100% S.", "The structure's symmetry forbids piezoelectricity.", "The remaining notes are on the crystal's structure and ground state.", "Only estimates put some other structures of this formula higher, so one may still be lower. They rest partly on a stored DFT result in VASP's r²SCAN, shifted by a fit to the scale of our DFT code's r²SCAN, and partly on a structure that a learned potential relaxed, and DFT didn't."]}, "run_times": {"this_property": ["Our DFT code, r²SCAN DFPT Γ-point phonons, permittivity and Born charges with their ground state (4 atoms, 108 k-points, 256-point k-mesh for the field's response in a reduced basis, 400-point k-mesh for the sum of the electric susceptibility): 1.7 min on 4 vCPUs (AMD EPYC)."]}}